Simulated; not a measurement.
{"material": "amorphous Si₂N₂O", "defect": "Ni in place of Si", "method": "These results are calculated by density functional theory, in the hybrid HSE06 unless a key names another functional. The film is modelled by 6 periodic cells, with no surface, which were chosen from 32 for a low energy, a wide gap and few dangling bonds. First the learned potential PET-MAD-S 1.6 quenched 1 from the melt at about 60 K/ps, with springs to keep hot anions from pairing; learned NEP potentials quenched 5 from the melt at about 4 K/ps and a chosen density, with springs against gas molecules, and the learned PET-MAD-S 1.6 annealed those. r²SCAN then aged each by keeping whichever of over 100 local disturbances lowered it, and r²SCAN+rVV10 relaxed it to zero stress. Plain r²SCAN then relaxed its atoms once more. Each site is a random Si atom of a cell. The film only relaxes about the defect, and isn't melted or annealed with it, so an impurity that was there during growth may be bonded otherwise. Our plane-wave PAW DFT code relaxed each charge at fixed volume and spin, first in r²SCAN (500 eV) from distorted starts and from the neighbouring charges' structures, and then in HSE06 (450 eV) from the best of those, at the k-point (¼, ¼, ¼), with Γ too for the band edges. Spin–orbit coupling and zero-point motion are left out. Charged cells have Kumagai and Oba's correction, and vertical levels that of Gake et al., both in our own code, with the film's dielectric constants from perturbation theory in r²SCAN, at Γ in one to three of its cells.", "known_error": "In our tests, mostly on vacancies, H and main-group guests in oxides and nitrides, a site's thermodynamic level in HSE06 moved by 0.05 eV in VASP at the same structures (root mean square), by 0.2 in a cell four times as large, and by 0.2 with 60% more starts, which moved a mean of six sites by 0.1. Most hardly moved, and a few by 1 eV or more. Those starts moved HSE06's vertical levels by 0.4 eV, and formation energies in both HSE06 and r²SCAN by 0.2, apart from two sites in Si₃N₄. Where we compared them, HSE06's gaps of such cells lay from about 1.5 eV under measured ones (SiO₂ and AlN) to about 1 over (Nb₂O₅), so whether a level near an edge is in a real film's gap isn't settled.", "check_against_measurements": "We found no measured level of an identified defect in an amorphous nitride. In HSE06, eleven vertical levels in amorphous oxides were 0.9 eV from measured absorption, photoemission and detrapping energies (root mean square), which misses our bar of 0.6, though an absorption also has the attraction that these leave out. The error in a change was 1.2 eV, against 2.1 for predicting none. HSE06's thermodynamic levels in two silicate glasses failed against redox potentials in melts: under 80% of pairs were in order, and changes were worse than predicting none. A melt compensates each charge and these cells don't, and the errors follow the defect's charge, by about 1 eV for each unit.", "definitions": "A level is the Fermi level at which two relaxed charges are equal in energy, whatever barrier lies between them. A vertical level keeps the atoms of its first charge, and has no attraction between electron and hole. Each method's edges are its own highest filled and lowest empty levels of the same cell with nothing added. They can be tail states, and they and the film's own traps can lie on the miscoordinated atoms that a fast quench leaves. U is the level at which a charge gains an electron less that at which it loses one. It is given only at sites where every carrier is on or beside the defect, and the spin on the Ni changes in both steps with no bond between anions made or broken, so its mean needn't be the difference of the mean levels. A carrier counts as spread if under about half of it lies in a sphere of 15 atoms' volume. So small a cell can't hold a shallow, hydrogen-like state. A state with no unpaired electron is spin-restricted. Each method has its own state of each charge, which is the lowest that it found, except that one with a spread carrier has to be 0.7 eV lower to count, and one with a carrier trapped elsewhere 0.5 eV. Charges that weren't tried can be lower, as the film itself can trap further carriers. A bond is any contact within 0.45 Å of the covalent radii's sum that no third atom bridges at over 80°. Formation energies have the Fermi level at the method's own valence edge, and exchange atoms with fcc Ni and Si. They leave out what the glass itself gained, where undoing the defect shows a gain. If the Ni held all the change, its formal valence would be the charge plus 4. An atom's spin or share is that in its Voronoi cell.", "charges_tried": ["+1", "0", "−1", "−2"], "charges_left_out_as_too_large_for_the_cell": ["−3"], "site": "1 of 6", "place_angstrom": [3.92, 1.23, 2.32], "bonds_of_the_Si_that_was_there_in_r2scan": "O at 1.63, N at 1.70, N at 1.73, N at 1.73 Å", "the_host_cells_atoms_by_number_of_bonds_in_r2scan": {"N": {"3": 44}, "O": {"2": 22}, "Si": {"4": 44}}, "structure_before_relaxing_made_from_the_r2scan_host": {"lattice_angstrom": [[11.022, -0.137, 0.061], [-0.137, 10.921, 0.035], [0.061, 0.035, 10.791]], "positions_angstrom": {"N1": [3.45, 0.89, 3.95], "N2": [7.99, 3.3, 9.17], "N3": [1.53, 9.65, 4.34], "N4": [6.12, 5.06, 7.89], "N5": [3.49, 0.44, 9.02], "N6": [10.26, 2.83, 3.14], "N7": [5.55, 7.4, 6.23], "N8": [6.37, 1.04, 4.39], "N9": [5.03, 4.61, 10.49], "N10": [3.64, 9.05, 10.58], "N11": [4.93, 0.68, 6.58], "N12": [4.88, 2.7, 8.5], "N13": [4.54, 2.79, 2.05], "N14": [6.62, 2.12, 0.44], "N15": [1.38, 8.79, 1.58], "N16": [0.16, 9.2, 6.72], "N17": [6.08, 4.74, 2.17], "N18": [4.64, 6.94, 9.14], "N19": [0.5, 1.02, 10.42], "N20": [4.67, 9.4, 4.94], "N21": [1.73, 7.89, 9.53], "N22": [10.86, 1.03, 7.78], "N23": [0.22, 6.28, 5.93], "N24": [6.95, 2.76, 6.6], "N25": [2.53, 2.38, 7.16], "N26": [7.3, 9.43, 4.46], "N27": [10.36, 9.59, 9.31], "N28": [8.84, 5.11, 7.34], "N29": [10.56, 7.89, 3.03], "N30": [3.05, 0.75, 0.91], "N31": [2.53, 7.8, 6.18], "N32": [8.3, 6.75, 2.13], "N33": [10.37, 7.36, 0.24], "N34": [9.1, 0.98, 10.05], "N35": [9.21, 7.87, 5.26], "N36": [0.75, 1.43, 5.12], "N37": [8.6, 5.72, 10.04], "N38": [2.05, 6.96, 3.7], "N39": [0.64, 3.85, 7.04], "N40": [9.26, 0.19, 4.24], "N41": [9.79, 4.44, 0.94], "N42": [3.1, 6.57, 0.95], "N43": [4.09, 9.12, 7.78], "N44": [10.11, 7.2, 8.21], "O45": [8.88, 10.09, 6.84], "O46": [9.87, 9.85, 1.2], "O47": [10.54, 3.34, 9.5], "O48": [2.37, 10.61, 6.56], "O49": [6.84, 0.93, 8.58], "O50": [6.06, 7.17, 3.55], "O51": [3.49, 4.93, 3.18], "O52": [5.25, 3.57, 4.64], "O53": [3.29, 4.76, 8.22], "O54": [2.64, 5.07, 5.75], "O55": [0.96, 5.16, 2.22], "O56": [7.74, 3.3, 3.99], "O57": [2.48, 2.73, 9.91], "O58": [1.22, 2.88, 1.32], "O59": [0.76, 0.7, 2.84], "O60": [7.61, 0.08, 2.02], "O61": [5.17, 0.2, 2.26], "O62": [9.73, 3.52, 5.61], "O63": [5.55, 10.76, 10.72], "O64": [5.86, 6.99, 0.84], "O65": [9.43, 5.41, 3.97], "O66": [7.38, 7.38, 8.23], "Si67": [5.92, 6.76, 7.84], "Si68": [9.25, 3.81, 4.11], "Si69": [10.39, 4.69, 6.56], "Si70": [5.65, 3.52, 0.91], "Si71": [5.9, 1.73, 7.52], "Si72": [6.59, 2.67, 4.93], "Si73": [6.59, 6.4, 2.18], "Si74": [6.31, 0.56, 1.16], "Si75": [4.82, 4.06, 3.15], "Si76": [1.79, 0.45, 4.12], "Si77": [10.37, 7.54, 6.53], "Si78": [-0.01, 8.1, 9.4], "Si79": [3.89, 10.71, 10.58], "Si80": [7.62, 0.06, 3.66], "Si81": [3.29, 2.1, 8.67], "Si82": [8.79, 9.6, 5.28], "Si83": [9.26, 6.14, 0.75], "Si84": [4.81, 4.37, 8.78], "Si85": [4.87, 0.24, 4.88], "Si86": [9.22, 4.12, 10.12], "Si87": [6.03, 8.3, 4.73], "Si88": [10.08, 10.69, 10.61], "Si89": [1.87, 6.44, 5.35], "Si90": [4.15, 8.36, 6.25], "Si91": [1.65, 9.28, 5.99], "Si92": [9.28, 7.0, 3.66], "Si93": [0.86, 2.12, 6.69], "Si94": [7.5, 4.04, 7.65], "Si95": [10.61, 1.26, 3.86], "Si96": [2.34, 4.12, 7.06], "Si97": [3.67, 10.72, 7.55], "Si98": [4.69, 6.29, 10.82], "Si99": [10.53, 1.73, 9.34], "Si100": [10.69, 8.48, 1.47], "Si101": [2.33, 8.04, 0.41], "Si102": [8.66, 6.42, 8.5], "Si103": [7.6, 1.76, 9.76], "Si104": [0.05, 3.86, 1.82], "Si105": [10.28, 10.24, 7.7], "Si106": [1.23, 8.39, 3.25], "Si107": [1.76, 1.75, 0.3], "Si108": [2.42, 5.86, 2.42], "Si109": [3.47, 8.23, 9.07], "Ni110": [3.92, 1.23, 2.32]}}, "gap_in_hse06_ev": 5.14, "gap_in_r2scan_ev": 4.16, "levels": [{"charges": "+1/0", "above_valence_edge_in_hse06_ev": 0.07, "below_conduction_edge_in_hse06_ev": 5.07, "above_valence_edge_in_r2scan_ev": -0.2}, {"charges": "0/−1", "above_valence_edge_in_hse06_ev": 0.89, "below_conduction_edge_in_hse06_ev": 4.25, "above_valence_edge_in_r2scan_ev": 0.73, "notes_on_hse06": ["Here the spin changes on the atoms beside the Ni, and hardly on the Ni itself."]}, {"charges": "−1/−2", "above_valence_edge_in_hse06_ev": 2.51, "below_conduction_edge_in_hse06_ev": 2.62, "above_valence_edge_in_r2scan_ev": 2.23}], "vertical_levels": [{"from_charge": "+1", "to_charge": "0", "above_valence_edge_in_hse06_ev": 0.87, "below_conduction_edge_in_hse06_ev": 4.27}, {"from_charge": "0", "to_charge": "−1", "above_valence_edge_in_hse06_ev": 1.79, "below_conduction_edge_in_hse06_ev": 3.35}, {"from_charge": "−1", "to_charge": "0", "above_valence_edge_in_hse06_ev": 0.2, "below_conduction_edge_in_hse06_ev": 4.94}, {"from_charge": "−1", "to_charge": "−2", "above_valence_edge_in_hse06_ev": 3.58, "below_conduction_edge_in_hse06_ev": 1.55}, {"from_charge": "−2", "to_charge": "−1", "above_valence_edge_in_hse06_ev": 1.69, "below_conduction_edge_in_hse06_ev": 3.45}], "states_in_hse06": [{"charge": "+1", "unpaired_electrons": 1, "carriers": "on or beside the defect", "lowest_of_the_charges_tried_at_fermi_levels": "below 0.07 eV", "formation_energy_in_r2scan_ev": 6.83, "correction_included_in_hse06_ev": 0.28, "bonds_of_the_added_Ni": "N at 1.74, O at 1.80, N at 1.83, N at 1.86 Å", "atoms_with_most_spin": [{"atom": "Ni110", "spin": 1.01}, {"atom": "N13", "spin": -0.65, "from_the_added_atom_angstrom": 1.9, "bonds": "Si at 1.75, Si at 1.81, Ni at 1.86 Å"}, {"atom": "N1", "spin": 0.49, "from_the_added_atom_angstrom": 1.8, "bonds": "Si at 1.76, Si at 1.81, Ni at 1.83 Å"}, {"atom": "N30", "spin": 0.16, "from_the_added_atom_angstrom": 1.7, "bonds": "Ni at 1.74, Si at 1.76, Si at 1.76 Å"}], "other_minima": [{"uncorrected_energy_over_this_in_hse06_ev": -0.2, "unpaired_electrons": 5, "carriers": "some trapped elsewhere in the film"}, {"uncorrected_energy_over_this_in_hse06_ev": -0.11, "unpaired_electrons": 1, "carriers": "some trapped elsewhere in the film"}, {"uncorrected_energy_over_this_in_hse06_ev": -0.11, "unpaired_electrons": 3, "carriers": "some trapped elsewhere in the film"}, {"uncorrected_energy_over_this_in_hse06_ev": -0.07, "unpaired_electrons": 5, "carriers": "some trapped elsewhere in the film"}, {"uncorrected_energy_over_this_in_hse06_ev": 0.03, "unpaired_electrons": 3}, {"uncorrected_energy_over_this_in_hse06_ev": 0.1, "unpaired_electrons": 5}], "unpaired_electrons_tried_in_either_method": [1, 3, 5], "starts": {"HSE06": 9, "r²SCAN": 20}, "largest_force_ev_per_angstrom": 0.035, "relaxed_positions_of_atoms_that_moved_over_0.15_angstrom": {"N1": [3.47, 0.92, 4.13], "N13": [4.43, 2.89, 2.01], "O61": [5.02, 0.23, 2.36], "Si74": [6.16, 0.59, 1.26], "Ni110": [3.55, 1.27, 2.34]}}, {"charge": "0", "unpaired_electrons": 4, "carriers": "on or beside the defect", "lowest_of_the_charges_tried_at_fermi_levels": "above 0.07 eV and below 0.89 eV", "formation_energy_in_r2scan_ev": 6.63, "bonds_of_the_added_Ni": "N at 1.81, N at 1.85, N at 1.88, O at 1.88 Å", "atoms_with_most_spin": [{"atom": "Ni110", "spin": 1.94}, {"atom": "N13", "spin": 0.87, "from_the_added_atom_angstrom": 1.9, "bonds": "Si at 1.74, Si at 1.78, Ni at 1.88 Å"}, {"atom": "N30", "spin": 0.37, "from_the_added_atom_angstrom": 1.8, "bonds": "Si at 1.72, Si at 1.73, Ni at 1.81 Å"}, {"atom": "N1", "spin": 0.3, "from_the_added_atom_angstrom": 1.9, "bonds": "Si at 1.69, Si at 1.75, Ni at 1.85 Å"}], "other_minima": [{"uncorrected_energy_over_this_in_hse06_ev": 0.07, "unpaired_electrons": 2}, {"uncorrected_energy_over_this_in_hse06_ev": 0.31, "unpaired_electrons": 0}], "unpaired_electrons_tried_in_either_method": [0, 2, 4], "starts": {"HSE06": 3, "r²SCAN": 17}, "largest_force_ev_per_angstrom": 0.045, "relaxed_positions_of_atoms_that_moved_over_0.15_angstrom": {"N1": [3.41, 0.9, 4.17], "O61": [5.12, 0.23, 2.43], "Si74": [6.18, 0.6, 1.3], "Ni110": [3.59, 1.32, 2.37]}}, {"charge": "−1", "unpaired_electrons": 3, "carriers": "on or beside the defect", "lowest_of_the_charges_tried_at_fermi_levels": "above 0.89 eV and below 2.51 eV", "formation_energy_in_r2scan_ev": 7.36, "correction_included_in_hse06_ev": 0.23, "bonds_of_the_added_Ni": "N at 1.83, N at 1.83, N at 1.87, O at 1.87 Å", "atoms_with_most_spin": [{"atom": "Ni110", "spin": 1.98}, {"atom": "N30", "spin": 0.27, "from_the_added_atom_angstrom": 1.8, "bonds": "Si at 1.70, Si at 1.72, Ni at 1.83 Å"}, {"atom": "N1", "spin": 0.23, "from_the_added_atom_angstrom": 1.9, "bonds": "Si at 1.68, Si at 1.74, Ni at 1.87 Å"}, {"atom": "N13", "spin": 0.2, "from_the_added_atom_angstrom": 1.8, "bonds": "Si at 1.68, Si at 1.70, Ni at 1.83 Å"}], "other_minima": [{"uncorrected_energy_over_this_in_hse06_ev": 0.43, "unpaired_electrons": 1}], "unpaired_electrons_tried_in_either_method": [1, 3], "starts": {"HSE06": 2, "r²SCAN": 14}, "largest_force_ev_per_angstrom": 0.008, "relaxed_positions_of_atoms_that_moved_over_0.15_angstrom": {"N1": [3.42, 0.9, 4.15], "O51": [3.57, 5.06, 3.23], "O61": [5.15, 0.12, 2.42], "Si74": [6.19, 0.6, 1.29], "Ni110": [3.71, 1.32, 2.36]}}, {"charge": "−2", "unpaired_electrons": 2, "carriers": "on or beside the defect", "lowest_of_the_charges_tried_at_fermi_levels": "above 2.51 eV", "formation_energy_in_r2scan_ev": 9.59, "correction_included_in_hse06_ev": 1.0, "bonds_of_the_added_Ni": "N at 1.89, N at 1.90, O at 1.98, N at 2.00 Å", "atoms_with_most_spin": [{"atom": "Ni110", "spin": 1.66}, {"atom": "O61", "spin": 0.1, "from_the_added_atom_angstrom": 2.0, "bonds": "Si at 1.75, Si at 1.86, Ni at 1.98 Å"}], "other_minima": [{"uncorrected_energy_over_this_in_hse06_ev": 0.28, "unpaired_electrons": 2}], "unpaired_electrons_tried_in_either_method": [0, 2], "starts": {"HSE06": 2, "r²SCAN": 13}, "largest_force_ev_per_angstrom": 0.02, "relaxed_positions_of_atoms_that_moved_over_0.15_angstrom": {"N1": [3.33, 0.97, 4.34], "N8": [6.45, 1.1, 4.54], "N13": [4.93, 2.59, 2.01], "N14": [6.76, 2.27, 0.45], "N30": [2.84, 0.67, 0.81], "O51": [3.48, 4.7, 2.98], "O60": [7.46, 0.45, 2.13], "O61": [5.09, 0.09, 2.78], "O63": [5.34, 11.12, 11.12], "Si70": [5.78, 3.6, 0.84], "Si74": [5.97, 1.03, 1.6], "Si75": [4.91, 3.94, 3.08], "Si85": [4.87, 0.24, 4.62], "Ni110": [3.52, 1.25, 2.47]}}]}